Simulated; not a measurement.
{"formula": "RbSF5", "space_group": "Pnma", "property": "refractive index and optical absorption", "method": {"name": "r²SCAN by independent particles, moved to HSE06's gap, without excitons, local fields, phonons or spin–orbit coupling", "program": "dft", "known_error": "In our tests on 54 crystals with direct gaps over 1.2 eV, it missed the refractive index measured below the gap by 3% on average, while Abbe numbers were about a quarter too high, and absorption near the edge was often only half the measured."}, "notes": ["The onsets rest on HSE06's gap, which is too narrow in such halides, and leave out excitons, which lower a real edge and so take back part of that error. In our tests on five, that gap lay from 1.5 eV under the measured edge of absorption to 0.3 above it.", "The remaining notes are on the crystal's structure and ground state.", "The gap of a halide in r²SCAN is typically 25 to 35% too narrow, by our tests."], "values": {"refractive_index_at_long_wavelengths": 1.49, "electronic_permittivity": 2.23, "refractive_index_at_589_nm": 1.51, "refractive_index_at_589_nm_by_polarisation": {"along a": 1.43, "along b": 1.55, "along c": 1.54}, "birefringence_at_long_wavelengths": 0.112, "birefringence_at_589_nm": 0.119, "abbe_number": 59, "onset_of_direct_absorption_at_1_per_μm_eV": 6.66, "onset_above_band_gap_eV": 0.1, "onset_of_direct_absorption_at_10_per_μm_eV": 7.06, "direct_absorption_at_589_nm_per_μm": 0, "efficiency_of_an_ideal_solar_cell_0.5_μm_thick_by_direct_absorption_percent": 0.0}, "structure": {"cell": {"a": 9.845, "b": 6.105, "c": 7.652}, "sites": [["Rb", "4c", 0.1581, 0.25, 0.1515], ["S", "4c", 0.0951, 0.25, 0.651], ["F", "4c", 0.2508, 0.25, 0.7138], ["F", "8d", 0.0746, 0.0447, 0.8123], ["F", "8d", 0.1469, 0.0508, 0.5029]], "relaxed_in": "r²SCAN", "starting_structure": "a measured one from the Crystallography Open Database"}, "ground_state": {"method": "r²SCAN", "program": "dft", "energy_above_hull_meV_per_atom": 0, "magnetic_order": "none"}, "notes_on_the_results": {"notes": ["Every transition is moved up by 1.18 eV, which makes the least direct gap 6.56 eV, as in HSE06. That is also its band gap.", "The transition across r²SCAN's least direct gap, at Γ, is forbidden or nearly so: its Kane energy 2|p|²/m is under 0.01 eV. The first transition at that point whose mean Kane energy is 1 eV or more lies 0.97 eV higher.", "Some polarisation reaches 1 per μm at 6.64 eV, and at 6.99 eV all of them do, a spread of 0.35 eV. By axis, it is first reached at 6.64 eV along a, 6.99 eV along b and 6.91 eV along c.", "Up to 14 eV, the mean ε₂, smoothed, has 5 peaks, of which the lowest in energy and the most prominent are 0.81 at 7.5 eV, 4.9 at 8.3 eV, 1.2 at 10.3 eV and 4.0 at 12.3 eV."]}, "run_times": {"this_property": ["HSE06 single point with band energies (28 atoms, 12 k-points, bands at 6 k-points): 24 s on 16 vCPUs (AMD EPYC).", "r²SCAN single point with independent-particle optics, 2 runs (28 atoms, 54 k-points): 40 s (1 k-point for the optics, 57 empty bands) and 25 min (94 empty bands) on 4 vCPUs (AMD EPYC).", "Together these used 1.8 vCPU-hours."]}}